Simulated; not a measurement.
{"formula": "Sr3CuMnO6", "space_group": "C2/c", "property": "magnetic ground state among collinear orders", "method": {"name": "r²SCAN+U (U = 1.7 eV on Mn)", "program": "dft", "known_error": "On oxides and halides with a U in our tests, it told rightly whether a magnet has a net moment or is an antiferromagnet in 158 of 184, missed measured ordered moments by 0.3 μB on average, and gave an order to 10 of 11 that really have none. Its competing phases and elements may have used one too. Put on one zero, their energies agreed within 0.13 meV per atom in nine of ten, but about one magnetic run in fifty ended in another state."}, "notes": ["The moments are spins alone, and a site's is that within a sphere whose radius is about 0.4 of its atom's shortest bond.", "A label such as O1 counts that element's sites, in the structure's order.", "r²SCAN binds monovalent Cu in oxides too weakly against divalent Cu and the metal, by about 0.1 eV for each Cu atom in our test against measurement. So it makes Cu₂O unstable against CuO and Cu, though the real one is stable."], "caution": "Some of these results are doubtful; see the notes after them.", "structure": {"cell": {"a": 9.092, "b": 9.65, "c": 6.635, "beta": 93.45}, "sites": [["Sr", "4e", 0, 0.1018, 0.25], ["Sr", "8f", 0.1843, 0.4262, 0.38], ["Cu", "4e", 0, 0.7009, 0.25], ["Mn", "4c", 0.25, 0.25, 0], ["O", "8f", 0.0622, 0.3356, 0.0393], ["O", "8f", 0.1478, 0.0821, 0.9278], ["O", "8f", 0.2166, 0.3118, 0.7233]], "relaxed_in": "r²SCAN+U (U = 1.7 eV on Mn)", "starting_structure": "a calculated one from the Open Quantum Materials Database"}, "values": {"magnetic_order": "antiferromagnetic", "kind_of_order_is_decided_in_this_method": true, "net_moment_μB_per_formula_unit": 0.0, "site_moments_μB": {"Cu": [0.62, -0.62], "Mn": [2.62, -2.62], "O1": [0.11, -0.11, 0.08, -0.08], "O3": [0.11, -0.11, 0.08, -0.08]}, "list_of_orders": [{"order": "the ground state's order (spins opposed in half of the Cu–Mn pairs at 2.77 Å, all of the Cu–Cu pairs at 5.10 Å and half of the Cu–Mn pairs at 5.22 Å)", "energy_meV_per_magnetic_atom": -6.3}, {"order": "spins opposed in half of the Cu–Mn pairs at 2.77 Å, half of the Cu–Cu pairs at 5.10 Å and half of the Cu–Mn pairs at 5.22 Å", "energy_meV_per_magnetic_atom": -6.2}, {"order": "spins opposed in half of the Cu–Mn pairs at 2.77 Å, none of the Cu–Cu pairs at 5.10 Å and half of the Cu–Mn pairs at 5.22 Å", "energy_meV_per_magnetic_atom": -5.8}, {"order": "Cu opposed to Mn (spins opposed in all of the Cu–Mn pairs at 2.77 Å, none of the Cu–Cu pairs at 5.10 Å and all of the Cu–Mn pairs at 5.22 Å)", "energy_meV_per_magnetic_atom": -4.6}, {"order": "parallel spins", "energy_meV_per_magnetic_atom": 0}]}, "ground_state": {"method": "r²SCAN+U", "program": "dft", "energy_above_hull_meV_per_atom": 16}, "notes_on_the_results": {"notes": ["By their coarse meshes of k-points, the list's energies can be several meV off.", "Spins are opposed in half of the Cu–Mn pairs at 2.77 Å. The spins form (001) layers 1.7 Å apart, two up and two down.", "This is the lowest state found from 14 collinear starts. The list's distances and energies, per Cu or Mn atom, are from rougher runs with fewer k-points, on the structure relaxed from parallel spins. With the full k-points, and relaxed only where that promised a gain, this state lies 6.3 meV per Cu or Mn atom below parallel spins. Relaxing this order promised next to no gain, so its structure is the one to which the parallel start relaxed. The list leaves out further states, from −5.4 up.", "The crystal has moments on Cu, which has no U, and in our tests on such compounds the gap in r²SCAN+U was typically a third of HSE06's."]}}